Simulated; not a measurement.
{"formula": "La6SbP4", "space_group": "Cmcm", "property": "Mössbauer parameters", "of": {"nucleus": "121Sb"}, "method": {"name": "r²SCAN+rVV10", "program": "dft", "known_error": "In our tests its isomer shifts missed 16 measured ones by 0.5 mm/s on average, and its quadrupole couplings missed 83 measured ones of various elements, three of them Sb's, by 10% in the median."}, "notes": ["The parameters are for atoms at rest. Velocities are for the γ ray of 37.13 keV. The coupling is eQVzz, for the ground level's tabulated quadrupole moment Q of −543 mb (Stone, IAEA, INDC(NDS)-0833, 2021).", "The hyperfine field rests on the calculated magnetic order, leaves out its orbital and dipolar parts, and isn't given as a value. At Sb in Pd₂MnSb it was 15% too large (Phys. Rev. C 13, OSTI 7362589).", "The isomer shift is against InSb, from the density at the nucleus by a straight line that is fitted to the measured shifts of 16 sites. In our tests that line put InSb itself at +0.47 mm/s, and not at zero. How well it ranks similar crystals hasn't been tested.", "Spin–orbit coupling is left out, which can move the gradients at and beside Sb. In our tests it moved some heavy elements' by next to nothing, and Bi's in Bi₂Se₃ by over half.", "The gradients are those of the magnetic state, whose order, uneven filling of the orbitals or slight distortion can give a site a gradient or an asymmetry that the structure's symmetry forbids.", "The remaining notes are on the crystal's structure and ground state.", "r²SCAN+rVV10 can give a metal moments that are too large, or that the real one lacks, and can choose the wrong order."], "caution": "The crystal's structure or ground state is in some doubt; see the notes after the results.", "structure": {"cell": {"a": 4.314, "b": 14.026, "c": 21.723}, "sites": [["La", "4a", 0, 0, 0], ["La", "4c", 0, 0.1655, 0.25], ["La", "8f", 0, 0.2734, 0.5813], ["La", "8f", 0, 0.4578, 0.1587], ["Sb", "4c", 0, 0.8371, 0.25], ["P", "8f", 0, 0.0909, 0.1255], ["P", "8f", 0, 0.3619, 0.0417]], "relaxed_in": "r²SCAN+rVV10", "starting_structure": "a calculated one from the Alexandria database"}, "values": {"sites": {"Sb": {"isomer_shift_mm_per_s": 1.15, "quadrupole_coupling_mm_per_s": 3.74, "Vzz_1e21_V_per_m2": -8.52, "asymmetry": 0.66, "Vzz_axis": "along a", "contact_hyperfine_field_T": null}}}, "ground_state": {"method": "r²SCAN+rVV10", "program": "dft", "energy_above_hull_meV_per_atom": 0, "magnetic_order": "ferromagnetic", "kind_of_order_is_decided_in_this_method": false}, "notes_on_the_results": {"notes": ["At Sb the calculation gives a contact hyperfine field of +2.2 T, counted as positive along the crystal's net spin moment.", "By Löwdin's projections, Sb's valence shell holds 1.56 s and 3.95 p electrons, of which the p orbital along the axis of Vzz holds 1.32 electrons, and the two across it 1.31 each on average. These counts move charge from anions to cations, so they compare only between sites with like neighbours, and to about 0.03 electron. In our tests an imbalance of under 0.2 electron followed the gradient poorly. In a few test crystals an s electron was worth about −19 mm/s of shift, and a p electron +1.", "The remaining notes are on the crystal's structure and ground state.", "The magnetic order is undecided, since a rougher run with opposed spins, which are slight within the atomic spheres, ended near or below parallel spins and wasn't followed up."]}, "run_times": {"this_property": ["r²SCAN+rVV10 single point with electric field gradients, 2 runs (22 atoms, spin-polarised): 1.8 min (160 k-points) and 2.5 min (300 k-points) on 16 vCPUs (AMD EPYC).", "r²SCAN+rVV10 single point (22 atoms, 160 k-points, spin-polarised): 2.5 min on 16 vCPUs (AMD EPYC).", "Together these used 1.8 vCPU-hours."]}}